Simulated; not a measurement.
{"formula": "C4H6CdO2S4", "space_group": "C2/c", "property": "orbital make-up of the electronic states", "method": {"name": "r²SCAN+rVV10, with Löwdin's projections of the states", "program": "our DFT code", "known_error": "In our tests on 61 crystals, our DFT code and VASP agreed within 0.05 eV on a centre and 1 point on a share nine times in ten, but another choice of orbitals often changes a share by 10 to 60% of itself, and typically moves a centre by 0.1 eV, or by 0.3 for an early metal's d and 0.7 for a metal's p."}, "notes": ["Our DFT code projects the states on free atoms' orbitals, made orthogonal by Löwdin's method, and our own script averages over energy, so counts and shares are approximate.", "A shell's centre is the mean energy of the middle 80% of its filled states, over all its element's atoms, and its marks are the means around their 10% and 90% points. Its count includes its share of the bonds, so a formally empty shell has one too.", "What a shell has below the lowest energy that is counted, as in the 2s bands of N, O and F, is left out, so its count can be short.", "In our tests against measurement (in arXiv:1505.05245 and arXiv:2007.11150), r²SCAN put the d states of Zn and Cd 1.6 to 3.2 eV too high.", "Energies are from the valence-band top, and states are counted down to −12 eV, or −17 for Cd 4d. A shell may have gaps between its marks, so its centre is a mean and needn't be a level. Weight in a distant band can pull a mark far out, and the centre too.", "The shares of the highest filled and the lowest empty state are means over any states that are degenerate with them. Those within 0.3 eV can differ, since a flatter band nearby can outweigh that state.", "The rest of the states lies in shells that aren't named, such as most elements' outer s, or in no orbital, as between the atoms. Most metals' empty p shells aren't projected on, so their neighbours' counts and shares take in part of that weight.", "The remaining notes are on the crystal's structure and ground state.", "The gap in r²SCAN+rVV10 is typically 20 to 30% too narrow, by our tests."], "structure": {"cell": {"a": 18.886, "b": 3.946, "c": 12.402, "beta": 108}, "sites": [["Cd", "4c", 0.25, 0.25, 0], ["H", "8f", 0.0115, 0.1466, 0.8697], ["H", "8f", 0.0376, 0.4587, 0.1651], ["H", "8f", 0.0839, 0.1542, 0.72], ["C", "8f", 0.0422, 0.2722, 0.6486], ["C", "8f", 0.1263, 0.3636, 0.543], ["O", "8f", 0.0632, 0.23, 0.5471], ["S", "8f", 0.145, 0.288, 0.4173], ["S", "8f", 0.183, 0.4101, 0.1509]], "relaxed_in": "r²SCAN+rVV10", "starting_structure": "a measured one from the Crystallography Open Database"}, "values": {"filled_shells": {"Cd 4d": {"electrons_per_atom": 10.0, "centre_eV": -7.7, "lower_mark_eV": -8.0, "upper_mark_eV": -7.1}, "H 1s": {"electrons_per_atom": 0.6, "centre_eV": -5.72, "lower_mark_eV": -9.1, "upper_mark_eV": -3.3}, "C 2p": {"electrons_per_atom": 2.4, "centre_eV": -5.79, "lower_mark_eV": -8.6, "upper_mark_eV": -3.3}, "O 2p": {"electrons_per_atom": 4.0, "centre_eV": -5.58, "lower_mark_eV": -9.1, "upper_mark_eV": -2.1}, "S 3p": {"electrons_per_atom": 4.4, "centre_eV": -2.33, "lower_mark_eV": -6.3, "upper_mark_eV": -0.4}}, "shares_within_0.3_eV_of_the_valence_band_top_percent": {"S 3p": 92, "Cd 4d": 4, "O 2p": 1, "C 2p": 1, "the rest": 1}, "shares_within_0.3_eV_of_the_conduction_band_bottom_percent": {"C 2p": 43, "S 3p": 29, "O 2p": 11, "H 1s": 1, "the rest": 16}, "shares_of_the_highest_filled_state_percent": {"S 3p": 94, "Cd 4d": 4, "O 2p": 1, "C 2p": 1, "the rest": 1}, "shares_of_the_lowest_empty_state_percent": {"C 2p": 43, "S 3p": 30, "O 2p": 10, "H 1s": 2, "the rest": 14}}, "ground_state": {"method": "r²SCAN+rVV10", "program": "our DFT code", "energy_above_hull_meV_per_atom": 229, "magnetic_order": "none"}, "run_times": {"this_property": ["Our DFT code, r²SCAN+rVV10 single point with density of states (34 atoms, 147 k-points, 1,125-point k-mesh for the density of states): 97 s on 16 vCPUs (AMD EPYC)."]}}